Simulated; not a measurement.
{"formula": "MgV4O10", "space_group": "P-1", "property": "a calculation that gave no result", "of": {"calculation": "magnetocrystalline anisotropy", "settings": {"functional": "r2SCAN", "self-consistent": false}}, "method": {"name": "magnetocrystalline anisotropy, for the crystal as relaxed in r²SCAN+U (U = 1 eV on V)", "program": "dft"}, "notes": ["The remaining notes are on the crystal's structure and ground state.", "r²SCAN+U can choose the wrong magnetic order, or give one to a crystal that really has none.", "A U can give moments to a compound with one d electron that really has none, as it does the metal SrVO₃, and VO₂, whose ions really pair."], "caution": "The crystal's structure or ground state is in some doubt; see the notes after the results.", "structure": {"cell": {"a": 4.946, "b": 5.268, "c": 7.766, "alpha": 101.8, "beta": 108.23, "gamma": 99.89}, "sites": [["Mg", "1a", 0, 0, 0], ["V", "2i", 0.1553, 0.5965, 0.2072], ["V", "2i", 0.3328, 0.7756, 0.6814], ["O", "2i", 0.057, 0.7481, 0.7789], ["O", "2i", 0.1462, 0.354, 0.9536], ["O", "2i", 0.1866, 0.7742, 0.4499], ["O", "2i", 0.388, 0.9419, 0.1872], ["O", "2i", 0.4772, 0.5123, 0.6943]], "relaxed_in": "r²SCAN+U (U = 1 eV on V)", "starting_structure": "a calculated one from the Materials Project"}, "ground_state": {"method": "r²SCAN+U", "program": "dft", "energy_above_hull_meV_per_atom": 17, "magnetic_order": "ferromagnetic", "kind_of_order_is_decided_in_this_method": false}, "notes_on_the_results": {"notes": ["The anisotropy is not settled, since second variation couldn't be solved, and self-consistent runs alone aren't made for an order of so low a symmetry. The finest k-mesh has 84 points, with a smearing of 0.05 eV.", "The remaining notes are on the crystal's structure and ground state.", "Learned potentials relaxed some other structures of this formula and put them higher, and DFT didn't calculate them, so one may still be lower.", "The magnetic order is undecided, since the lowest states are too close to rank with confidence.", "The gap depends on the order: in r²SCAN+U and on the same k-points, another state, with opposed spins and no net moment, has a gap that is 0.22 eV wider."]}, "run_times": {"this_calculation": ["r²SCAN single point with force-theorem magnetic anisotropy, stopped by an error (15 atoms, 60 k-points, spin-polarised): 23 s on 16 vCPUs (AMD EPYC).", "r²SCAN single point, 2 runs (15 atoms, spin-polarised): 14 s (60 k-points) and 14 s (84 k-points) on 16 vCPUs (AMD EPYC).", "pymatgen, Ewald sums of magnetic dipoles: 1 s on 4 vCPUs (Intel Xeon).", "Together these used 14 vCPU-minutes."]}}